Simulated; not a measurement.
{"formula": "Cu2InSi", "space_group": "P2_1/m", "property": "orbital make-up of the electronic states", "method": {"name": "r²SCAN, with Löwdin's projections of the states", "program": "our DFT code", "known_error": "In our tests on 61 crystals, our DFT code and VASP agreed within 0.05 eV on a centre and 1 point on a share nine times in ten, but another choice of orbitals often changes a share by 10 to 60% of itself, and typically moves a centre by 0.1 eV, or by 0.3 for an early metal's d and 0.7 for a metal's p."}, "notes": ["Our DFT code projects the states on free atoms' orbitals, made orthogonal by Löwdin's method, and our own script averages over energy, so counts and shares are approximate.", "A shell's centre is the mean energy of the middle 80% of its filled states, over all its element's atoms, and its marks are the means around their 10% and 90% points. Its count includes its share of the bonds, so a formally empty shell has one too.", "Energies are from the Fermi level, and states are counted down to −12 eV, or −17 for In 5s, In 5p and Si 3p. A shell may have gaps between its marks, so its centre is a mean and needn't be a level. Weight in a distant band can pull a mark far out, and the centre too.", "Densities of states are of both spins, and are converged to about 5%, except beside narrow peaks and in dips. Those at the Fermi level are averaged over about 0.1 eV, so beside a steep edge they take in its tail.", "The rest of the states lies in shells that aren't named, such as most elements' outer s, or in no orbital, as between the atoms. Most metals' empty p shells aren't projected on, so their neighbours' counts and shares take in part of that weight.", "These states are calculated without spin–orbit coupling, which would split In 5p."], "structure": {"cell": {"a": 4.034, "b": 4.945, "c": 6.351, "beta": 98.59}, "sites": [["Cu", "4f", 0.1974, 0.0042, 0.1947], ["In", "2e", 0.2504, 0.25, 0.5906], ["Si", "2e", 0.6721, 0.25, 0.1045]], "relaxed_in": "r²SCAN", "starting_structure": "a calculated one from the Alexandria database"}, "values": {"filled_shells": {"Cu 3d": {"electrons_per_atom": 9.7, "centre_eV": -3.82, "lower_mark_eV": -5.0, "upper_mark_eV": -2.7}, "In 5s": {"electrons_per_atom": 1.3, "centre_eV": -5.37, "lower_mark_eV": -8.7, "upper_mark_eV": -1.3}, "In 5p": {"electrons_per_atom": 2.1, "centre_eV": -3.73, "lower_mark_eV": -8.8, "upper_mark_eV": -0.7}, "Si 3p": {"electrons_per_atom": 3.1, "centre_eV": -3.8, "lower_mark_eV": -7.5, "upper_mark_eV": -0.7}}, "states_at_the_fermi_level_per_eV_per_atom": 0.27, "mean_states_per_eV_per_atom_in_ranges_from_the_fermi_level": {"−1.5 to 0 eV": 0.38, "−0.3 to 0 eV": 0.29, "0 to 0.3 eV": 0.24, "0 to 1.5 eV": 0.27}, "shares_at_the_fermi_level_percent": {"Si 3p": 36, "In 5p": 22, "Cu 3d": 17, "In 5s": 8, "the rest": 16}, "states_at_the_fermi_level_per_eV_per_atom_of_its_element": {"Cu 3d": 0.093, "In 5s": 0.092, "In 5p": 0.24, "Si 3p": 0.39}}, "ground_state": {"method": "r²SCAN", "program": "our DFT code", "energy_above_hull_meV_per_atom": 90, "magnetic_order": "none"}, "notes_on_the_results": {"notes": ["Within 1.5 eV of the Fermi level the density of states, per eV and atom and averaged over about 0.1 eV, is highest (0.46) at −1.35 eV. Within 1.5 eV of the Fermi level it is lowest (0.22) at +0.30 eV."]}, "run_times": {"this_property": ["Our DFT code, r²SCAN single point with density of states (8 atoms, 378 k-points, 2,431-point k-mesh for the density of states): 18 s on 16 vCPUs (AMD EPYC)."]}}